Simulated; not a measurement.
{"material": "P-3m1 PtSe₂(0001) on P6₃/mmc Ho(0001)", "family": "joints between two conductors", "design": {"substrate": "Ho", "film": "PtSe2", "fit": 1}, "method": "One abrupt interface between two stoichiometric slabs in vacuum, at 0 K, with the film strained to the substrate. Indices are on the axes of each space group's standard setting. Each crystal was relaxed beforehand in r²SCAN+rVV10 in VASP. The learned potential PET-MAD ranked its faces and endings, and with D3 chose the arrangement, and but for magnetic metals and some other magnets set the film's thinning and inner displacements and each slab's far face, which DFT holds as they are. r²SCAN+rVV10 in our DFT code (PAW, 480 eV, dipole correction) relaxed up to 6 Å on each side of the interface, and the same atoms of each slab alone, for up to three pairs of endings. The values are those of the pair with the highest work of separation less the cost of its two cuts, which is the potential's less what the bare slabs gain in DFT.", "check_against_measurements": {"summary": "The works were compared with published values for 30 pairs. The 6 pairs of solid elements, whose values rest on estimated surface energies, were 0.27 J/m² off (root mean square), but the 24 of a metal on a carbide, nitride or boride, mostly measured as liquid drops and then raised by 28% (the median by which the solid metals' calculated surface energies exceed their liquids' measured surface tensions), were 1.3 J/m² too high on average, and their differences hardly beat predicting none (1.15 against 1.26 J/m²). The work functions of 41 faces, nearly all of elements, were 0.31 eV off, and 0.11 eV too low on average. Works between other compounds, and the distance, are unchecked. About a fifth of the library was added after this comparison: most of its magnets, ordered alloys and semimetals, every crystal of over 24 atoms, and those with Pr, Nd or a noble gas.", "properties": {"work of separation": {"bar": "missed, with an error in a change of 1.18 J/m², against a bar of 0.45 and 1.44 for predicting no change", "least_change_taken_as_resolved": "1.45 J/m²"}, "contact potential": {"bar": "missed, with an error in a change of 0.41 eV, against a bar of 0.30 and 0.82 for predicting no change", "least_change_taken_as_resolved": "0.45 eV"}}}, "known_limit": "Where our DFT code holds a lanthanide's 4f shell in the core, it uses pslibrary's PAW files with an added f projector. That projector was set by agreement with VASP, so a repeat in VASP isn't wholly independent.", "warnings": ["The 4f electrons of Ho are held in the core, as for a trivalent atom, by pslibrary's PAW files with an added f projector that was set by agreement with VASP.", "Nothing tests how far the two crystals would react in time, or whether this interface could be grown. Other faces, endings or oxygen contents can give very different values."], "caution": "Some of these results are doubtful; see the notes after them.", "substrate": {"formula": "Ho", "space_group": "P6_3/mmc", "lattice_lengths_A": [3.595, 3.595, 5.544], "face": "(0001)", "cells_in_the_ending": 1, "outer_planes_before_relaxing": "Ho, Ho at 2.8 Å", "bare_work_function_eV": 3.36}, "film": {"formula": "PtSe2", "space_group": "P-3m1", "lattice_lengths_A": [3.73, 3.73, 5.346], "face": "(0001)", "cells_in_the_ending": 1, "outer_planes_before_relaxing": "Se, Pt at 1.3 Å, Se at 2.6 Å", "on_the_relaxed_bare_face": "each element's outermost atom lies at a depth of 0.0 Å for Se and 1.3 Å for Pt", "note": "The lattice lengths are the unstrained crystal's, and the bare levels the strained film's.", "bare_work_function_eV": 4.95}, "fit": "12 cells of PtSe₂(0001) on 13 of Ho(0001), with [1-100] along [7-5-20], in 145.5 Å² and 173 atoms; the film is strained by +0.3% and +0.3% in the plane and −0.5% along its normal", "values": {"work_of_separation_J_per_m2": 2.39, "shortest_distance_across_A": 2.73, "contact_potential_eV": 1.59}, "standard_errors": {"contact_potential_eV": 0.17}, "definitions": {"work_of_separation_J_per_m2": "The energy to part the interface into two relaxed slabs, with the film still strained.", "shortest_distance_across_A": "The shortest distance between an atom of the substrate and one of the film.", "contact_potential_eV": "The film's work function less the substrate's, on the bare faces that join.", "standard_errors": "Rough allowances for tied endings, a field in a slab, charge in r²SCAN's bands or a semimetal's gap on the k-mesh. They aren't statistical, and leave out the method's own error."}, "search": ["the learned potential PET-MAD, with D3's dispersion, relaxed 32 placings, and has a work of separation of 2.38 J/m² for this one", "Ho ends, before relaxing and in one cell of its face, in Ho, Ho at 2.8 Å", "PtSe₂ ends, before relaxing and in one cell of its face, in Se, Pt at 1.3 Å, Se at 2.6 Å", "the potential has no spin, and was given Y in place of Ho"], "other_endings": [], "bonding": "shortest distance across 2.73 Å (Se–Ho, the film's atom first); contacts within 1.17 times their covalent radii and 0.7 Å of both atoms' shortest: Se–Ho 22.7 per nm² at 2.73–2.98 Å, Pt–Ho 4.8 per nm² at 3.32–3.47 Å", "structure": {"cell_A": [[-3.595, 12.452, 0.0], [-8.987, -9.339, 0.0], [0.0, 0.0, 40.32]], "symbols": "Ho Ho Ho Ho Ho Ho Ho Ho Ho Ho Ho Ho Ho Ho Ho Ho Ho Ho Ho Ho Ho Ho Ho Ho Ho Ho Ho Ho Ho Ho Ho Ho Ho Ho Ho Ho Ho Ho Ho Ho Ho Ho Ho Ho Ho Ho Ho Ho Ho Ho Ho Ho Ho Ho Ho Ho Ho Ho Ho Ho Ho Ho Ho Ho Ho Se Pt Se Se Pt Se Se Pt Se Se Pt Se Se Pt Se Se Pt Se Se Pt Se Se Pt Se Se Pt Se Se Pt Se Se Pt Se Se Pt Se Se Pt Se Se Pt Se Se Pt Se Se Pt Se Se Pt Se Se Pt Se Se Pt Se Se Pt Se Se Pt Se Se Pt Se Se Pt Se Se Pt Se Se Pt Se Se Pt Se Se Pt Se Se Pt Se Se Pt Se Se Pt Se Se Pt Se Se Pt Se Se Pt Se Se Pt Se Se Pt Se Se Pt Se", "substrate_atoms": 65, "positions_from_the_learned_potential_A": [[-5.39, -5.2, 6.8], [-7.19, -4.15, 9.55], [-5.39, -5.19, 12.43], [-7.03, -4.21, 15.26], [-8.87, 6.46, 18.57], [-7.19, -2.09, 6.8], [-8.99, -1.04, 9.55], [-7.19, -2.08, 12.43], [-9.02, -0.98, 15.21], [-7.58, -2.04, 17.92], [-8.99, 1.02, 6.8], [-10.78, 2.07, 9.55], [-8.99, 1.04, 12.43], [-10.92, 1.98, 15.27], [-8.76, 1.39, 17.93], [-3.59, -2.09, 6.8], [-5.39, -1.04, 9.55], [-3.59, -2.08, 12.43], [-5.42, -1.09, 15.21], [-4.32, -2.61, 18.61], [-5.39, 1.02, 6.8], [-7.19, 2.07, 9.55], [-5.39, 1.04, 12.43], [-7.13, 2.09, 15.21], [-5.22, 0.71, 17.93], [-7.19, 4.14, 6.8], [-8.99, 5.19, 9.55], [-7.19, 4.15, 12.43], [-8.95, 5.06, 15.36], [-6.34, 3.83, 18.59], [-1.8, 1.02, 6.8], [-3.59, 2.07, 9.55], [-1.8, 1.04, 12.43], [-3.63, 2.24, 15.24], [-1.9, 1.5, 17.93], [-3.59, 4.14, 6.8], [-5.39, 5.19, 9.55], [-3.59, 4.15, 12.43], [-5.33, 5.23, 15.45], [-2.94, 4.72, 18.58], [-5.39, 7.25, 6.8], [-7.19, 8.3, 9.55], [-5.39, 7.26, 12.43], [-7.18, 8.25, 15.46], [-5.39, 7.29, 18.49], [-10.78, 4.14, 6.8], [-8.99, -7.27, 9.55], [-10.78, 4.15, 12.43], [-8.98, -7.26, 15.16], [-11.11, 3.88, 17.95], [-8.99, -5.2, 6.8], [-1.8, 5.19, 9.55], [-8.99, -5.19, 12.43], [-1.69, 5.27, 15.35], [-8.58, -5.31, 17.94], [-10.78, -2.09, 6.8], [-3.59, 8.3, 9.55], [-10.78, -2.08, 12.43], [-3.64, 8.33, 15.46], [-10.92, -1.12, 18.63], [-3.59, 10.36, 6.8], [-1.8, -1.04, 9.55], [-3.59, 10.38, 12.43], [-1.93, -0.98, 15.36], [-4.39, 10.72, 18.58], [-6.9, 5.75, 33.52], [-9.0, 6.26, 32.22], [-8.4, 4.19, 30.94], [-6.9, 5.75, 28.25], [-9.0, 6.27, 26.95], [-8.4, 4.19, 25.65], [-6.98, 5.67, 23.15], [-8.97, 6.24, 21.86], [-8.86, 3.8, 19.61], [-11.39, 1.08, 33.52], [-4.5, 10.93, 32.22], [-3.9, 8.86, 30.94], [-11.4, 1.08, 28.25], [-4.51, 10.94, 26.95], [-3.91, 8.86, 25.65], [-11.3, 1.18, 23.43], [-4.52, 10.91, 21.86], [-3.91, 8.82, 20.58], [-3.3, 6.78, 33.52], [-5.4, 7.3, 32.22], [-4.8, 5.23, 30.94], [-3.31, 6.79, 28.25], [-5.41, 7.31, 26.95], [-4.81, 5.23, 25.65], [-3.21, 6.74, 23.14], [-5.4, 7.29, 21.97], [-4.83, 5.23, 20.57], [-4.2, 3.15, 33.52], [-6.3, 3.67, 32.22], [-5.7, 1.6, 30.94], [-4.21, 3.16, 28.25], [-6.3, 3.68, 26.95], [-5.71, 1.6, 25.65], [-4.17, 3.0, 23.42], [-6.33, 3.69, 21.86], [-5.77, 1.68, 20.5], [-7.8, 2.11, 33.52], [-9.89, 2.63, 32.22], [-9.29, 0.56, 30.94], [-7.8, 2.12, 28.25], [-9.9, 2.64, 26.95], [-9.3, 0.56, 25.65], [-7.84, 2.16, 23.06], [-9.94, 2.59, 21.83], [-9.35, 0.46, 20.51], [-8.7, -1.52, 33.52], [-10.79, -1.0, 32.22], [-10.19, -3.07, 30.94], [-8.7, -1.51, 28.25], [-10.8, -0.99, 26.95], [-10.2, -3.07, 25.65], [-8.72, -1.59, 23.04], [-10.8, -1.05, 21.84], [-9.61, -3.3, 19.6], [-9.6, -5.15, 33.52], [-2.71, 4.71, 32.22], [-2.11, 2.63, 30.94], [-9.6, -5.15, 28.25], [-2.71, 4.71, 26.95], [-2.11, 2.64, 25.65], [-9.6, -5.1, 23.05], [-2.71, 4.72, 21.84], [-2.1, 2.72, 20.49], [-5.1, -0.48, 33.52], [-7.2, 0.04, 32.22], [-6.6, -2.04, 30.94], [-5.11, -0.48, 28.25], [-7.2, 0.04, 26.95], [-6.6, -2.03, 25.65], [-5.04, -0.48, 23.05], [-7.2, 0.03, 21.83], [-6.48, -2.04, 20.49], [-6.0, -4.11, 33.52], [-8.1, -3.59, 32.22], [-7.5, -5.67, 30.94], [-6.01, -4.11, 28.25], [-8.1, -3.59, 26.95], [-7.5, -5.66, 25.65], [-6.15, -4.08, 23.42], [-8.04, -3.63, 21.8], [-7.41, -5.74, 20.5], [-10.49, 4.71, 33.52], [-9.0, -7.23, 32.22], [-11.99, 3.15, 30.94], [-10.5, 4.71, 28.25], [-9.0, -7.22, 26.95], [-12.0, 3.16, 25.65], [-10.44, 4.68, 23.07], [-9.0, -7.24, 21.84], [-12.08, 3.1, 20.51], [-1.51, 0.56, 33.52], [-3.6, 1.08, 32.22], [-3.0, -1.0, 30.94], [-1.51, 0.56, 28.25], [-3.61, 1.08, 26.95], [-3.01, -0.99, 25.65], [-1.56, 0.52, 23.06], [-3.62, 1.13, 21.81], [-3.1, -0.4, 19.61], [-6.0, 9.38, 33.52], [-4.5, -2.56, 32.22], [-7.5, 7.82, 30.94], [-6.01, 9.38, 28.25], [-4.51, -2.55, 26.95], [-7.5, 7.83, 25.65], [-6.03, 9.47, 23.15], [-4.46, -2.55, 21.85], [-7.47, 7.82, 20.57]], "relaxed_positions_A": [[-5.39, -5.2, 6.8], [-7.19, -4.15, 9.55], [-5.39, -5.19, 12.43], [-6.99, -4.22, 15.2], [-8.87, 6.42, 18.48], [-7.19, -2.09, 6.8], [-8.99, -1.04, 9.55], [-7.19, -2.08, 12.43], [-9.04, -0.96, 15.13], [-7.61, -2.03, 17.79], [-8.99, 1.02, 6.8], [-10.78, 2.07, 9.55], [-8.99, 1.04, 12.43], [-10.95, 1.94, 15.2], [-8.75, 1.41, 17.8], [-3.59, -2.09, 6.8], [-5.39, -1.04, 9.55], [-3.59, -2.08, 12.43], [-5.42, -1.11, 15.13], [-4.33, -2.6, 18.48], [-5.39, 1.02, 6.8], [-7.19, 2.07, 9.55], [-5.39, 1.04, 12.43], [-7.1, 2.09, 15.13], [-5.21, 0.68, 17.8], [-7.19, 4.14, 6.8], [-8.99, 5.19, 9.55], [-7.19, 4.15, 12.43], [-8.98, 4.99, 15.26], [-6.35, 3.81, 18.48], [-1.8, 1.02, 6.8], [-3.59, 2.07, 9.55], [-1.8, 1.04, 12.43], [-3.63, 2.29, 15.19], [-1.89, 1.44, 17.8], [-3.59, 4.14, 6.8], [-5.39, 5.19, 9.55], [-3.59, 4.15, 12.43], [-5.34, 5.27, 15.35], [-2.91, 4.73, 18.48], [-5.39, 7.25, 6.8], [-7.19, 8.3, 9.55], [-5.39, 7.26, 12.43], [-7.16, 8.22, 15.35], [-5.4, 7.29, 18.42], [-10.78, 4.14, 6.8], [-8.99, -7.27, 9.55], [-10.78, 4.15, 12.43], [-8.98, -7.26, 15.07], [-11.08, 3.9, 17.8], [-8.99, -5.2, 6.8], [-1.8, 5.19, 9.55], [-8.99, -5.19, 12.43], [-1.62, 5.3, 15.25], [-8.62, -5.29, 17.8], [-10.78, -2.09, 6.8], [-3.59, 8.3, 9.55], [-10.78, -2.08, 12.43], [-3.69, 8.32, 15.35], [-10.9, -1.13, 18.48], [-3.59, 10.36, 6.8], [-1.8, -1.04, 9.55], [-3.59, 10.38, 12.43], [-1.97, -0.93, 15.26], [-4.43, 10.73, 18.49], [-6.89, 5.73, 33.38], [-8.99, 6.25, 32.08], [-8.39, 4.17, 30.8], [-6.9, 5.74, 28.11], [-8.99, 6.25, 26.81], [-8.4, 4.18, 25.51], [-6.97, 5.67, 23.03], [-8.98, 6.29, 21.8], [-8.85, 3.8, 19.57], [-11.39, 1.06, 33.38], [-4.5, 10.92, 32.08], [-3.9, 8.84, 30.8], [-11.39, 1.07, 28.11], [-4.5, 10.92, 26.81], [-3.9, 8.85, 25.51], [-11.28, 1.16, 23.2], [-4.48, 10.89, 21.8], [-3.9, 8.8, 20.4], [-3.3, 6.77, 33.38], [-5.4, 7.29, 32.08], [-4.8, 5.21, 30.8], [-3.3, 6.77, 28.11], [-5.4, 7.29, 26.81], [-4.8, 5.22, 25.51], [-3.21, 6.74, 23.03], [-5.4, 7.29, 21.89], [-4.84, 5.24, 20.4], [-4.2, 3.14, 33.38], [-6.29, 3.65, 32.08], [-5.69, 1.58, 30.8], [-4.2, 3.14, 28.11], [-6.3, 3.66, 26.81], [-5.7, 1.58, 25.51], [-4.17, 3.0, 23.2], [-6.29, 3.69, 21.81], [-5.77, 1.69, 20.33], [-7.79, 2.1, 33.38], [-9.89, 2.62, 32.08], [-9.29, 0.54, 30.8], [-7.8, 2.1, 28.11], [-9.89, 2.62, 26.81], [-9.29, 0.55, 25.51], [-7.82, 2.13, 22.93], [-9.93, 2.58, 21.71], [-9.36, 0.44, 20.33], [-8.69, -1.53, 33.38], [-10.79, -1.01, 32.08], [-10.19, -3.09, 30.8], [-8.69, -1.53, 28.11], [-10.79, -1.01, 26.81], [-10.19, -3.09, 25.51], [-8.7, -1.57, 22.93], [-10.82, -1.02, 21.81], [-9.63, -3.29, 19.57], [-9.59, -5.16, 33.38], [-2.7, 4.69, 32.08], [-2.1, 2.62, 30.8], [-9.59, -5.16, 28.11], [-2.7, 4.7, 26.81], [-2.1, 2.62, 25.51], [-9.6, -5.13, 22.91], [-2.75, 4.7, 21.8], [-2.11, 2.73, 20.31], [-5.1, -0.5, 33.38], [-7.19, 0.02, 32.08], [-6.59, -2.05, 30.8], [-5.1, -0.49, 28.11], [-7.2, 0.03, 26.81], [-6.6, -2.05, 25.51], [-5.06, -0.48, 22.93], [-7.2, 0.03, 21.68], [-6.47, -2.04, 20.33], [-5.99, -4.13, 33.38], [-8.09, -3.61, 32.08], [-7.49, -5.68, 30.8], [-6.0, -4.12, 28.11], [-8.1, -3.6, 26.81], [-7.5, -5.68, 25.51], [-6.14, -4.08, 23.2], [-8.04, -3.62, 21.7], [-7.4, -5.73, 20.32], [-10.49, 4.69, 33.38], [-8.99, -7.24, 32.08], [-11.98, 3.14, 30.8], [-10.49, 4.7, 28.11], [-8.99, -7.24, 26.81], [-11.99, 3.14, 25.51], [-10.47, 4.69, 22.92], [-8.99, -7.24, 21.68], [-12.08, 3.09, 20.32], [-1.5, 0.54, 33.38], [-3.6, 1.06, 32.08], [-3.0, -1.01, 30.8], [-1.51, 0.55, 28.11], [-3.6, 1.07, 26.81], [-3.0, -1.01, 25.51], [-1.53, 0.53, 22.92], [-3.62, 1.12, 21.71], [-3.11, -0.43, 19.58], [-5.99, 9.36, 33.38], [-4.5, -2.57, 32.08], [-7.49, 7.81, 30.8], [-6.0, 9.37, 28.11], [-4.5, -2.57, 26.81], [-7.5, 7.81, 25.51], [-6.01, 9.47, 23.03], [-4.48, -2.59, 21.81], [-7.46, 7.83, 20.4]], "largest_force_eV_per_A": 0.071}, "notes_on_the_results": {"warnings": ["PtSe₂ has few states at its Fermi level, which its faces, strain or doping can therefore move, and it's calculated without spin–orbit coupling. On this k-mesh its slab shows a gap of 0.34 eV, within which that level is unsure, and the standard errors allow half of it.", "The crystals have begun to react or mix, and the values include that. These atoms have lost at least half of their shortest bonds to their own crystal, and are bonded to the other: 3 Se of PtSe₂ (from Pt to Ho).", "The calculated cell of PtSe₂ differs in shape from its measured one by over 5%, so the fit and the strains may not be the real crystal's."]}, "run_times": ["structure search with the learned potential PET-MAD and D3 (173 atoms): 390 s on 16 vCPUs (AMD EPYC).", "r²SCAN+rVV10 relaxation of a slab in our DFT code, 3 runs (65 to 173 atoms): 177 to 763 s each on 16 vCPUs (AMD EPYC, Intel Xeon).", "r²SCAN+rVV10 single point of a slab in our DFT code (173 atoms): 520 s on 60 vCPUs (AMD EPYC).", "r²SCAN+rVV10 single point of a slab in our DFT code, 2 runs (65 to 108 atoms): 238 to 400 s each on 16 vCPUs (AMD EPYC)."]}